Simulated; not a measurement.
{"formula": "Sr2IrN", "space_group": "I-42d", "property": "orbital make-up of the electronic states", "method": {"name": "r²SCAN+rVV10, with Löwdin's projections of the states", "program": "our DFT code", "known_error": "In our tests on 61 crystals, our DFT code and VASP agreed within 0.05 eV on a centre and 1 point on a share nine times in ten, but another choice of orbitals often changes a share by 10 to 60% of itself, and typically moves a centre by 0.1 eV, or by 0.3 for an early metal's d and 0.7 for a metal's p."}, "notes": ["Our DFT code projects the states on free atoms' orbitals, made orthogonal by Löwdin's method, and our own script averages over energy, so counts and shares are approximate.", "A shell's centre is the mean energy of the middle 80% of its filled states, over all its element's atoms, and its marks are the means around their 10% and 90% points. Its count includes its share of the bonds, so a formally empty shell has one too.", "What a shell has below the lowest energy that is counted, as in the 2s bands of N, O and F, is left out, so its count can be short.", "Energies are from the Fermi level, and states are counted down to −12 eV. A shell may have gaps between its marks, so its centre is a mean and needn't be a level. Weight in a distant band can pull a mark far out, and the centre too.", "Densities of states are of both spins, and are converged to about 5%, except beside narrow peaks and in dips. Those at the Fermi level are averaged over about 0.1 eV, so beside a steep edge they take in its tail.", "The rest of the states lies in shells that aren't named, such as most elements' outer s, or in no orbital, as between the atoms. Most metals' empty p shells aren't projected on, so their neighbours' counts and shares take in part of that weight.", "The empty d shell of Sr is projected on for the shares, and not for the counts.", "The d shell of Sr is wide enough to take in part of the neighbours' states, so its weight at the Fermi level can be too high.", "These states are calculated without spin–orbit coupling, which would split Ir 5d."], "caution": "The crystal's structure or ground state is in some doubt; see the notes after the results.", "structure": {"cell": {"a": 10.594, "c": 3.776}, "sites": [["Sr", "8d", 0.4517, 0.25, 0.125], ["Ir", "4a", 0, 0, 0], ["N", "4b", 0, 0, 0.5]], "relaxed_in": "r²SCAN+rVV10", "starting_structure": "a calculated one from the Open Quantum Materials Database"}, "values": {"filled_shells": {"Ir 5d": {"electrons_per_atom": 7.8, "centre_eV": -3.02, "lower_mark_eV": -6.0, "upper_mark_eV": -1.7}, "N 2p": {"electrons_per_atom": 4.3, "centre_eV": -5.07, "lower_mark_eV": -7.5, "upper_mark_eV": -2.1}}, "states_at_the_fermi_level_per_eV_per_atom": 0.51, "mean_states_per_eV_per_atom_in_ranges_from_the_fermi_level": {"−1.5 to 0 eV": 0.43, "−0.3 to 0 eV": 0.57, "0 to 0.3 eV": 0.45, "0 to 1.5 eV": 0.47}, "shares_at_the_fermi_level_percent": {"Sr 4d": 53, "Ir 5d": 18, "N 2p": 10, "the rest": 18}, "states_at_the_fermi_level_per_eV_per_atom_of_its_element": {"Sr 4d": 0.55, "Ir 5d": 0.38, "N 2p": 0.21}}, "ground_state": {"method": "r²SCAN+rVV10", "program": "our DFT code", "energy_above_hull_meV_per_atom": 35, "magnetic_order": "none"}, "notes_on_the_results": {"notes": ["Within 1.5 eV of the Fermi level the density of states, per eV and atom and averaged over about 0.1 eV, is highest (0.66) at the upper end of that range. Within 1.5 eV of the Fermi level it is lowest (0.23) at −1.45 eV.", "The remaining notes are on the crystal's structure and ground state.", "Another structure of this formula, one from Alexandria in space group P4/mmm, lies 28 meV per atom below the crystal."]}, "run_times": {"this_property": ["Our DFT code, r²SCAN+rVV10 single point with density of states, 2 runs (8 atoms, 10×10×10 k-mesh, 18×18×18 k-mesh for the density of states): 64 to 71 s each on 16 vCPUs (AMD EPYC).", "Of these, the runs added for the analysis of the shells (methods run: r²SCAN+rVV10) used 19 vCPU-minutes.", "Of these, the runs added for the analysis of the Fermi level (methods run: r²SCAN+rVV10) used 17 vCPU-minutes.", "A calculation may also rest on runs that weren't added for it."]}}